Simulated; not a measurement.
{"formula": "Hf3Zr3NbN8", "space_group": "R-3m", "property": "Bader charges", "method": {"name": "r²SCAN, with Bader's analysis of the density", "program": "our DFT code", "known_error": "In our tests on over 100 crystals, our DFT code's and VASP's mean charges of an element differed by 0.01 e in the median, and by about 0.3 e at most, in perchlorates, where our DFT code's match a calculation with all the electrons."}, "notes": ["Sites are numbered by element in the order of the structure's list, and are given only where an element's atoms differ by 0.05 e or more.", "A Bader charge is not an oxidation state: in a salt it's usually smaller, and in an alloy it also counts how the atoms share the space.", "Our own script averages the atoms' charges, and gives any maximum of the density on a bond between two like atoms of a non-metal or metalloid to those atoms.", "Electrons between the atoms, as in an electride, count as an atom's unless the density has a maximum there.", "The values leave out spin–orbit coupling."], "structure": {"cell": {"a": 6.373, "c": 15.659}, "sites": [["Hf", "9d", 0.5, 0, 0.5], ["Zr", "9e", 0.5, 0, 0], ["Nb", "3b", 0, 0, 0.5], ["N", "6c", 0, 0, 0.247], ["N", "18h", 0.1612, 0.8388, 0.578]], "relaxed_in": "r²SCAN", "starting_structure": "a calculated one from the Alexandria database"}, "values": {"mean_charges_e": {"Hf": 2.21, "Zr": 2.05, "Nb": 2.11, "N": -1.86}, "charges_of_unlike_sites_e": {"N1": -1.99, "N2": -1.82}, "mean_basin_volumes_Å3": {"Hf": 10.8, "Zr": 11.5, "Nb": 10.2, "N": 13.3}}, "ground_state": {"method": "r²SCAN", "program": "our DFT code", "energy_above_hull_meV_per_atom": 51, "magnetic_order": "none"}, "run_times": {"this_property": ["Our DFT code, r²SCAN single point with Bader charges (15 atoms, 8×8×8 k-mesh): 25 s on 4 vCPUs (AMD EPYC)."]}}